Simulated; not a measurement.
{"formula": "BaSrCa2Au", "space_group": "P4/mmm", "property": "magnetic ground state among collinear orders", "method": {"name": "r²SCAN", "program": "dft", "known_error": "On metals with no moment on V to Ni or in an f shell in our tests, it told rightly whether a magnet has a net moment or is an antiferromagnet in 4 of 7, gave moments to 7 of 18 that have no magnetic order, and made weak magnets' moments several times too large. Its competing phases and elements may have used any of our builds. Put on one zero, their energies agreed within 0.13 meV per atom in nine of ten, but about one magnetic run in fifty ended in another state."}, "notes": ["The moments are spins alone, and a site's is that within a sphere whose radius is about 0.4 of its atom's shortest bond.", "The values with spin–orbit coupling rest on a further run, with no atom moved and the spins started along c. All the others leave it out.", "The polarisation is averaged over about 0.1 eV.", "r²SCAN can give a metal moments that are too large, or that the real one lacks, and can choose the wrong order."], "caution": "Some of these results are doubtful; see the notes after them.", "structure": {"cell": {"a": 5.944, "c": 6.177}, "sites": [["Ba", "1a", 0, 0, 0], ["Sr", "1c", 0.5, 0.5, 0], ["Ca", "2e", 0, 0.5, 0.5], ["Au", "1d", 0.5, 0.5, 0.5]], "relaxed_in": "r²SCAN", "starting_structure": "a calculated one from the Alexandria database"}, "values": {"magnetic_order": "ferromagnetic", "kind_of_order_is_decided_in_this_method": true, "net_moment_μB_per_formula_unit": 0.24, "magnetisation_T": 0.013, "site_moments_μB": {"Ba": 0.15}, "spin_polarisation_at_fermi_level_percent": 0, "with_spin_orbit": {"net_spin_moment_μB_per_formula_unit": 0.01}, "without_it_on_the_same_k_points": {"net_spin_moment_μB_per_formula_unit": 0.1}, "list_of_orders": [{"order": "parallel spins", "energy_meV_per_magnetic_atom": 0}, {"order": "no moments", "energy_meV_per_magnetic_atom": 31}]}, "ground_state": {"method": "r²SCAN", "program": "dft", "energy_above_hull_meV_per_atom": null}, "notes_on_the_results": {"notes": ["By their coarse meshes of k-points, the list's energies can be several meV off.", "This is the lowest state found from six collinear starts. The list's distances and energies, per Ba, are from rougher runs with fewer k-points, on the structure relaxed from parallel spins. With the two compared states relaxed and with the full k-points, the best other state lies 28 meV per Ba higher.", "Its states at the Fermi level have no value with spin–orbit coupling, since the ground state and the further runs with it and without it don't all have the same net moment, which may or may not be the coupling's doing.", "In a run with spin–orbit coupling the net moment vanishes, but small opposed moments remain on the atoms. The magnetic orders were compared without the coupling, which can change which is lowest.", "The run with spin–orbit coupling was repeated from larger moments and by direct minimisation, which found no lower state. No other order of spins was started. On the same coarse k-mesh, a run without the coupling has 66% of the ground state's largest moment, so these runs can't show what the coupling does to the ground state's own moments. The first runs, with the coupling and without it, were on the DFT code, and the repeats on 0.2.0."]}}